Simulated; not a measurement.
{"material": "amorphous SiO₂/largely crystalline HfO₂ with an oxide layer of 75% Ga and 25% La", "family": "dipole layers between amorphous silica and largely crystalline hafnia", "design": {"dopant": "Ga", "codopant": "La", "share": 25}, "added_cations_1e14_per_cm2": {"Ga": 5.44, "La": 1.81}, "method": "Learned potentials made this structure. NEP89 quenched the two films, and PET-MAD relaxed them, and then, with every mass set to 25 u, melted the middle of the stack at 5000 K, held it at 3200 K for 4.5 ps, cooled it to 1400 K in 9 ps and then to 100 K, and relaxed it. r²SCAN at 500 eV (PAW, Γ point, dipole correction) then relaxed it for up to 12 steps, towards 0.12 eV/Å. Atoms tagged 0 stayed where the potentials put them, and those tagged 2 moved as one body. The undoped stacks' and crystalline oxides' values were calculated beforehand in the DFT code, with the same PAW files. A threshold shift is the vacuum step of a blank, which is the same stack with a layer of HfO₂, less this stack's.", "check_against_measurements": "This method missed its check: for six elements, differences between mean shifts were 0.32 V off, where 0.25 was allowed and predicting no change gives 0.44. That supports a large change's direction, and not its size. The other quantities are unchecked. No measured shift was compared for Ga.", "limits": "There is no silicon channel, gate metal or fixed charge, and the layer was put at the interface by hand. The potentials have no explicit long-range electrostatics. PET-MAD's energies favour large dipoles more than r²SCAN's do, so it probably exaggerates differences between layers. The slab's free faces can set its gap. The melt's height is fixed by an assumed volume for each oxide, which the added thickness mostly repeats.", "note": "This is one small glass. Its step scatters from glass to glass by 0.6 to 1.2 V, depending on the layer, so only the mean of many is a prediction. A state's shares are as the DFT code divides it among the atoms, and another division would give other shares.", "zero_of_the_shifts": "The blank only adds HfO₂ to HfO₂, which should shift nothing, yet its vacuum step lies 0.26 ± 0.05 V from that of the stack with no layer, for an unknown cause. So the zero of these shifts is unsure by about that much, and those from the blank were mostly more negative than the measured ones. This layer's mean shift is negative from the blank and positive from the stack with no layer, so the calculation doesn't show which way it moves a threshold.", "threshold_shift_of_all_cells_V": {"mean": -0.151, "standard_error": 0.07, "cells": 128, "mean_from_the_stack_with_no_layer": 0.114}, "r2SCAN": {"vacuum_step_hafnia_less_silica_eV": -0.802, "slab_gap_eV": 3.734, "highest_filled_state_shares": {"Si": 0.0, "O": 0.9, "Hf": 0.01, "Ga": 0.03, "La": 0.07}, "lowest_empty_state_shares": {"Si": 0.07, "O": 0.59, "Hf": 0.08, "Ga": 0.22, "La": 0.03}, "threshold_shift_V": -0.976, "largest_force_left_eV_per_angstrom": 0.176, "dopants": {"Ga": {"effective_coordination_number": 4.03, "oxygen_bond_angstrom": 1.858, "share_of_its_oxygens_on_Si": 0.29, "share_of_its_oxygens_on_Hf": 0.67}, "La": {"effective_coordination_number": 4.84, "oxygen_bond_angstrom": 2.384, "share_of_its_oxygens_on_Si": 0.33, "share_of_its_oxygens_on_Hf": 0.44}}, "Si_O_Si_bridges": 44, "oxygens_on_one_Si": 8, "O_O_bonds": 0}, "structure_from_the_learned_potentials": {"cell_angstrom": [10.5, 10.5, 29.0], "elements": "Si O O Si O O O O O O O O O O Si O O O O Si O Si O Si O O O Si O O Si O Si Si O O O O O Si O O Si Si Si Si Si O O O O O O Si Si O O O Si Si Si Si O O O O O O Si Si O O O O O Hf O O Hf Hf O O O Hf Hf O Hf O Hf O O Hf O O O O O O O O O O Hf Hf O Hf O Hf Hf Hf O O Hf O O O O O O O O Hf O O O O O O Hf O O Hf O Hf Hf O Hf O Hf Hf Hf O O O O O O Ga Ga O O Ga Ga Ga O O O Ga O O O La O La", "tags": "01100000110010110111111101010010011001101110101111100110110000110000011012222112121222122211122222122121112111112111221112112121122211112221212211111111111111111111", "positions_angstrom": [[5.218, 5.362, 8.1], [2.015, 6.608, 14.473], [10.115, 2.282, 9.163], [4.324, 3.213, 6.212], [1.137, 1.319, 6.027], [6.629, 0.207, 6.23], [0.399, 10.289, 8.182], [4.559, 6.758, 7.542], [1.999, 1.134, 9.865], [2.056, 10.115, 12.098], [2.836, 3.386, 5.57], [2.194, 7.564, 6.757], [0.716, 8.622, 10.325], [7.838, 1.337, 8.347], [1.197, 2.458, 9.326], [7.959, 3.838, 9.138], [4.456, 1.588, 6.34], [8.803, 9.146, 9.483], [5.49, 6.022, 12.149], [2.825, 0.717, 11.193], [5.584, 5.34, 9.658], [4.738, 9.588, 9.486], [4.197, 10.419, 10.78], [7.431, 2.434, 12.239], [0.028, 6.51, 5.609], [6.996, 6.984, 20.109], [10.154, 7.907, 7.762], [1.155, 8.786, 11.887], [5.563, 3.87, 5.335], [4.366, 4.037, 7.634], [2.572, 3.614, 11.635], [4.326, 9.26, 6.389], [7.028, 4.199, 6.037], [8.592, 5.335, 9.004], [2.169, 7.509, 12.18], [3.38, 8.829, 8.754], [7.637, 2.713, 6.246], [6.097, 8.686, 9.853], [3.901, 4.206, 11.026], [1.472, 2.885, 6.306], [9.613, 2.786, 15.549], [7.769, 6.758, 8.967], [9.038, 6.252, 11.902], [0.607, 7.782, 6.439], [1.562, 6.183, 12.987], [0.201, 0.11, 6.56], [7.645, 8.08, 9.913], [6.301, 3.488, 11.662], [2.925, 2.071, 12.111], [8.393, 3.171, 13.273], [8.171, 10.065, 14.691], [1.792, 2.91, 7.898], [9.182, 0.542, 6.249], [5.397, 4.76, 11.178], [8.519, 2.343, 9.411], [9.522, 5.233, 7.659], [8.218, 1.891, 10.919], [10.445, 8.905, 12.946], [10.381, 8.952, 8.995], [7.81, 1.194, 6.745], [5.103, 0.162, 6.782], [3.623, 8.076, 7.328], [1.446, 3.571, 10.476], [6.402, 8.717, 13.125], [5.194, 0.178, 8.389], [0.514, 9.245, 5.725], [6.644, 5.122, 7.332], [0.252, 3.848, 5.833], [9.777, 5.136, 6.071], [6.749, 10.158, 13.8], [2.065, 4.668, 12.748], [8.309, 4.967, 5.35], [9.067, 2.311, 17.91], [5.35, 8.5, 21.84], [5.351, 5.781, 21.655], [1.853, 7.036, 23.237], [1.852, 5.782, 21.655], [5.65, 4.92, 17.762], [8.752, 5.897, 19.606], [5.348, 1.78, 23.229], [7.393, 4.57, 15.874], [3.598, 0.487, 23.593], [7.101, 9.956, 19.946], [7.099, 9.618, 22.126], [0.1, 4.373, 22.143], [1.847, 3.255, 21.847], [3.723, 8.74, 18.219], [7.096, 2.928, 23.663], [8.847, 1.78, 23.231], [8.85, 3.259, 21.85], [4.522, 3.787, 15.301], [1.867, 0.95, 19.522], [10.461, 0.272, 15.512], [7.099, 8.182, 23.659], [1.843, 0.532, 21.642], [8.854, 5.786, 21.662], [8.846, 0.533, 21.642], [1.852, 8.502, 21.839], [8.778, 7.681, 18.513], [0.097, 2.927, 23.664], [5.348, 0.529, 21.641], [8.876, 10.322, 17.773], [3.6, 4.37, 22.136], [0.076, 3.62, 17.14], [10.435, 8.146, 16.057], [5.283, 5.989, 19.484], [3.601, 8.184, 23.658], [1.972, 5.702, 19.509], [7.294, 3.599, 17.905], [1.23, 6.547, 16.327], [6.93, 1.967, 19.278], [3.652, 4.679, 20.012], [5.35, 7.034, 23.238], [0.16, 1.882, 19.819], [3.502, 7.109, 19.445], [4.868, 10.424, 17.828], [7.096, 0.486, 23.598], [3.603, 5.739, 23.61], [3.548, 9.87, 20.006], [3.581, 1.939, 19.388], [1.644, 4.936, 17.595], [3.601, 9.619, 22.122], [7.179, 4.541, 19.88], [0.109, 4.996, 20.046], [7.101, 5.739, 23.616], [10.38, 5.13, 15.614], [8.851, 8.505, 21.848], [6.847, 2.008, 16.534], [8.876, 0.967, 19.532], [5.35, 3.254, 21.844], [0.108, 5.74, 23.619], [1.846, 1.78, 23.23], [5.556, 7.81, 18.181], [5.229, 0.858, 19.552], [8.617, 1.16, 16.185], [8.981, 4.775, 17.969], [0.102, 9.62, 22.124], [0.095, 0.486, 23.599], [8.853, 7.037, 23.244], [10.368, 8.871, 18.138], [7.099, 4.373, 22.141], [10.426, 9.797, 19.938], [3.598, 2.928, 23.659], [0.105, 8.183, 23.658], [0.992, 7.246, 18.406], [8.15, 7.553, 11.405], [1.745, 10.004, 17.955], [5.606, 5.111, 15.797], [1.553, 0.532, 16.327], [5.5, 10.364, 14.796], [0.004, 6.252, 12.58], [8.766, 4.341, 14.67], [6.543, 6.866, 13.35], [7.108, 8.422, 18.963], [9.283, 5.423, 10.52], [8.164, 5.88, 13.272], [1.483, 2.095, 17.281], [9.937, 9.256, 14.632], [3.003, 7.782, 16.576], [2.913, 0.022, 15.297], [6.84, 1.026, 12.891], [4.544, 1.708, 15.935], [5.572, 6.753, 14.934], [3.902, 8.542, 14.524]]}, "structure_after_r2SCAN": {"cell_angstrom": [10.5, 10.5, 29.0], "elements": "Si O O Si O O O O O O O O O O Si O O O O Si O Si O Si O O O Si O O Si O Si Si O O O O O Si O O Si Si Si Si Si O O O O O O Si Si O O O Si Si Si Si O O O O O O Si Si O O O O O Hf O O Hf Hf O O O Hf Hf O Hf O Hf O O Hf O O O O O O O O O O Hf Hf O Hf O Hf Hf Hf O O Hf O O O O O O O O Hf O O O O O O Hf O O Hf O Hf Hf O Hf O Hf Hf Hf O O O O O O Ga Ga O O Ga Ga Ga O O O Ga O O O La O La", "tags": "01100000110010110111111101010010011001101110101111100110110000110000011012222112121222122211122222122121112111112111221112112121122211112221212211111111111111111111", "positions_angstrom": [[5.218, 5.362, 8.1], [1.749, 6.572, 14.465], [10.082, 2.255, 9.099], [4.324, 3.213, 6.212], [1.137, 1.319, 6.027], [6.629, 0.207, 6.23], [0.399, 10.289, 8.182], [4.559, 6.758, 7.542], [1.964, 1.128, 9.858], [2.024, 10.102, 12.086], [2.836, 3.386, 5.57], [2.194, 7.564, 6.757], [0.736, 8.601, 10.285], [7.838, 1.337, 8.347], [1.154, 2.438, 9.304], [7.916, 3.836, 9.08], [4.456, 1.588, 6.34], [8.802, 9.161, 9.467], [5.242, 5.951, 12.112], [2.79, 0.72, 11.184], [5.578, 5.366, 9.645], [4.72, 9.595, 9.481], [4.157, 10.428, 10.764], [7.171, 2.348, 12.158], [0.028, 6.51, 5.609], [6.37, 7.401, 19.781], [10.154, 7.907, 7.762], [1.053, 8.821, 11.856], [5.563, 3.87, 5.335], [4.366, 4.037, 7.634], [2.484, 3.616, 11.585], [4.326, 9.26, 6.389], [7.028, 4.199, 6.037], [8.534, 5.34, 8.955], [2.016, 7.525, 12.213], [3.38, 8.829, 8.754], [7.637, 2.713, 6.246], [6.077, 8.692, 9.81], [3.775, 4.157, 10.845], [1.472, 2.885, 6.306], [9.374, 3.192, 15.359], [7.748, 6.784, 8.904], [8.907, 6.237, 11.831], [0.607, 7.782, 6.439], [1.397, 6.169, 12.965], [0.201, 0.11, 6.56], [7.623, 8.102, 9.857], [6.179, 3.481, 11.534], [2.875, 2.084, 12.104], [7.761, 2.849, 13.578], [7.783, 10.291, 14.391], [1.792, 2.91, 7.898], [9.182, 0.542, 6.249], [5.249, 4.732, 11.105], [8.501, 2.363, 9.407], [9.522, 5.233, 7.659], [8.259, 2.035, 10.969], [10.292, 9.004, 12.817], [10.381, 8.952, 8.995], [7.81, 1.194, 6.745], [5.103, 0.162, 6.782], [3.623, 8.076, 7.328], [1.317, 3.535, 10.477], [6.273, 8.702, 12.825], [5.194, 0.178, 8.389], [0.514, 9.245, 5.725], [6.644, 5.122, 7.332], [0.252, 3.848, 5.833], [9.777, 5.136, 6.071], [6.406, 10.163, 13.472], [1.985, 4.704, 12.662], [8.309, 4.967, 5.35], [8.454, 2.68, 17.554], [4.724, 8.951, 21.521], [4.725, 6.232, 21.336], [1.227, 7.486, 22.918], [1.226, 6.232, 21.336], [5.053, 5.267, 17.452], [8.131, 6.308, 19.293], [4.722, 2.231, 22.91], [6.858, 4.816, 15.61], [2.972, 0.938, 23.274], [6.504, 10.36, 19.605], [6.473, 10.068, 21.807], [-0.526, 4.823, 21.824], [1.221, 3.706, 21.528], [3.129, 9.186, 17.94], [6.471, 3.378, 23.344], [8.221, 2.231, 22.912], [8.224, 3.709, 21.531], [4.011, 4.02, 14.937], [1.245, 1.395, 19.179], [10.041, 0.692, 15.112], [6.473, 8.632, 23.34], [1.217, 0.982, 21.323], [8.228, 6.237, 21.342], [8.221, 0.984, 21.323], [1.226, 8.953, 21.52], [8.181, 8.097, 18.214], [-0.528, 3.377, 23.345], [4.722, 0.98, 21.322], [8.373, 10.733, 17.361], [2.974, 4.821, 21.816], [-0.439, 3.984, 17.076], [9.974, 8.526, 15.801], [4.674, 6.393, 19.155], [2.975, 8.634, 23.339], [1.379, 6.154, 19.258], [6.706, 3.943, 17.629], [0.686, 6.866, 16.148], [6.333, 2.36, 18.98], [3.059, 5.118, 19.711], [4.725, 7.484, 22.919], [-0.466, 2.356, 19.453], [2.919, 7.55, 19.154], [4.242, 10.891, 17.502], [6.471, 0.936, 23.279], [2.977, 6.189, 23.291], [2.962, 10.309, 19.697], [2.962, 2.38, 19.186], [1.148, 5.285, 17.406], [2.975, 10.069, 21.803], [6.547, 4.964, 19.577], [-0.504, 5.388, 19.729], [6.475, 6.189, 23.297], [9.799, 5.551, 15.527], [8.225, 8.955, 21.529], [6.342, 2.272, 16.212], [8.276, 1.348, 19.167], [4.724, 3.705, 21.525], [-0.518, 6.19, 23.3], [1.221, 2.231, 22.911], [4.954, 8.234, 17.823], [4.592, 1.303, 19.245], [8.157, 1.607, 15.725], [8.368, 5.123, 17.724], [-0.524, 10.071, 21.805], [-0.531, 0.936, 23.28], [8.227, 7.488, 22.925], [9.779, 9.278, 17.818], [6.474, 4.823, 21.822], [9.818, 10.254, 19.608], [2.972, 3.378, 23.34], [-0.521, 8.634, 23.338], [0.36, 7.618, 18.166], [8.098, 7.562, 11.341], [1.174, 10.352, 17.664], [5.047, 5.337, 15.529], [1.085, 0.903, 16.043], [5.103, 10.392, 14.389], [-0.166, 6.233, 12.571], [8.336, 4.57, 14.552], [6.256, 6.922, 13.224], [6.497, 8.827, 18.621], [9.211, 5.41, 10.47], [7.902, 5.802, 13.089], [0.932, 2.389, 17.126], [9.558, 9.602, 14.364], [2.419, 8.159, 16.348], [2.454, 0.29, 15.065], [6.44, 0.905, 12.405], [4.188, 1.892, 15.392], [5.16, 6.986, 14.711], [3.426, 8.689, 14.371]]}, "run_times": ["melt and quench of 2 cells with the learned potential PET-MAD, 64 runs (164 atoms): 2,254 to 5,695 s each on 4 vCPUs (AMD EPYC, Intel Xeon).", "r²SCAN relaxation, 128 runs (164 atoms): 129 to 1,368 s each on 16 vCPUs (AMD EPYC, Intel Xeon).", "HSE06 single point, 4 runs (164 atoms): 398 to 776 s each on 16 vCPUs (AMD EPYC)."]}